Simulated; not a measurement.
{"formula": "HgZn3S4", "space_group": "P-43m", "property": "band gap", "method": {"name": "HSE06, without phonons or spin–orbit coupling, but for the values that name the coupling", "program": "dft", "known_error": "In our tests on 150 semiconductors to which it gave 1 to 4 eV, HSE06 missed the measured gap by 0.3 eV on average, and was up to about 1 eV too narrow in ionic ones."}, "notes": ["The change that spin–orbit coupling makes to the gap is from HSE06 made self-consistent with it."], "values": {"band_gap_eV": 2.39, "gap_type": "direct", "valence_top_at": "Γ", "conduction_bottom_at": "Γ", "least_direct_gap_eV": 2.39, "band_gap_with_spin_orbit_eV": 2.36, "least_direct_gap_with_spin_orbit_eV": 2.36}, "structure": {"cell": {"a": 5.52}, "sites": [["Hg", "1a", 0, 0, 0], ["Zn", "3c", 0, 0.5, 0.5], ["S", "4e", 0.2644, 0.2644, 0.2644]], "relaxed_in": "r²SCAN", "starting_structure": "a calculated one from the Alexandria database"}, "ground_state": {"method": "r²SCAN", "program": "dft", "energy_above_hull_meV_per_atom": 25, "band_gap_eV": 1.73, "band_gap_with_spin_orbit_eV": 1.72, "magnetic_order": "none"}, "run_times": {"this_property": ["HSE06 single point, 2 runs (8 atoms): 11 s (54 k-points) and 13 s (3×3×3 k-mesh) on 16 vCPUs.", "HSE06+SOC single point (8 atoms, 3×3×3 k-mesh): 29 s on 16 vCPUs (AMD EPYC).", "Together these used 14 vCPU-minutes."]}}